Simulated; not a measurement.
{"film": "borophosphosilicate glass with three B and two P to 14 Si", "guest": "Hf", "method": "Plane-wave PAW DFT in our DFT code, at Γ, in fixed periodic cells with one added atom of the guest. Many starts were proposed by a learned potential, and r²SCAN found every structure here, with a cutoff of 330 eV, coarse grids and a held total spin. Energies are single points at those structures, with a free spin and the program's search for lower electronic states, in r²SCAN, r²SCAN+rVV10 and PBEsol at 570 eV, and in HSE06 and DD-PBE0 at 510 eV. (The cutoffs are smooth, and the program's warnings quote their upper ends, 10% higher.) Another method may prefer another site, spin or path than r²SCAN's. DD-PBE0 is PBE0 with 1/ε∞ of exact exchange, here 0.46. A full shell with a wide gap was tested for a magnetic state only in r²SCAN. There is no spin–orbit coupling, and no thermal or zero-point term. A cell's highest filled and lowest empty Kohn–Sham levels are given where they lie at the guest, shifted for its images, which can put them outside the gap.", "cells": "The film is modelled by 5 periodic cells, with no surface, which were chosen from 12 for a low energy and a wide gap. Each was built from chosen groups, with no dangling bond, by Wooten, Winer and Weaire's bond switching on our own rough springs, at a chosen 2.18 g/cm³, so its chemistry is assumed, and a deposited film has more defects. The learned potential PET-MAD-S 1.6 then relaxed each, with or without a brief anneal, and kept whichever of 40 or more local disturbances lowered it, and r²SCAN+rVV10 relaxed it to zero stress. This record uses 2 of them.", "check_against_measurements": "We found no measured energy of solution or charge level to check these against. Ten ions' bonds in silica, two silicate glasses and As₂Se₃ were a mean of 3.7% from those in X-ray absorption, and mostly too long, which missed our mark of 3%. The measured ions have compensating charges nearby, which these lack, and six are in a glass of another composition.", "known_errors": "Cells scatter by a median 0.14 eV, and in 10 trials another seed's first search moved the stablest energy by a mean of 0.15 eV (each about 6% of a typical one), and at worst by 0.65 eV. In cells four times as large, 9 energies at charge +1 moved by a mean of 0.02 eV (about 1%), 16 at +2 by 0.10 eV (2%), and 10 at higher charges by 0.25 eV (5%), and at worst by 0.53 eV. About a tenth of charged sites have a potential that is centred away from the guest, and can be further off. VASP's r²SCAN, at the same structures, differed from 21 energies of solution by a mean of 0.04 eV (1.5%). A search twice as hard found a site over 0.1 eV lower for 16 of 81 charges, and ended that much higher for 3. Real films have rarer and deeper sites, and other defects, than a few small cells do, and their density may differ.", "film_alone": {"atoms_in_a_cell": {"Si": 28, "B": 6, "P": 4, "O": 75}, "density_g_per_cm3": 2.26, "r²SCAN_permittivity_at_Γ_as_a_median_of_three_cells": {"static": 3.95, "optical": 2.19}, "gap_at_Γ_eV": {"r²SCAN": 5.89, "r²SCAN+rVV10": 5.76, "PBEsol": 5.25, "HSE06": 7.01, "DD-PBE0": 9.91}}, "definitions": "An energy of solution is that of moving one atom from its own crystal (hcp Hf, relaxed in each semilocal method on a dense mesh), or from the vacuum, to the lowest site found in a cell. Any electrons go to or from the middle of that method's gap. A real contact sets another Fermi level, and each eV higher adds the charge × 1 eV, so a negative energy needn't mean that the metal dissolves. A charge is the whole cell's, and needn't be the guest's oxidation state. Its images are corrected by Kumagai and Oba's scheme. Charges from 0 to +3 were tried. A learned potential relaxed over 100 starts in a cell, in its voids and its bonds, and at each charge r²SCAN relaxed the lowest few and some others. The guest replaces no atom, so a slow reaction with the film could end lower. A charge has values only if r²SCAN leaves no loose electron, hole or spin in the film in at least half of the cells, though the film's own bonds may take up or give a pair of electrons. A level under 0 or over the gap lies in a band. Two of the film's atoms count as bonded up to 0.33 Å over their covalent radii's sum, unless both are Si, Ge, B or P and they share two or more N, O or C neighbours. A bond is listed as broken or made only if their distance also changes by over 0.5 Å, and a metal's contacts with metals, Si or Ge aren't listed.", "stablest_charge_at_mid-gap": {"r²SCAN": "+1", "r²SCAN+rVV10": "+1", "PBEsol": "+1", "HSE06": "+1", "DD-PBE0": "+1"}, "its_mean_energy_of_solution_eV": {"from_its_crystal": {"r²SCAN": -1.95, "r²SCAN+rVV10": -2.1, "PBEsol": -1.45}, "from_the_free_atom": {"r²SCAN": -8.31, "r²SCAN+rVV10": -8.78, "PBEsol": -8.51, "HSE06": -8.04, "DD-PBE0": -8.41}}, "references'_moments_μB": {"the_free_atom": 2.0}, "mean_charge_levels_over_the_valence_edge_eV": {"r²SCAN": {"+3/+2": -0.08, "+2/+1": 1.59, "+1/0": 3.28}, "r²SCAN+rVV10": {"+3/+2": -0.08, "+2/+1": 1.6, "+1/0": 3.29}, "PBEsol": {"+3/+2": -0.42, "+2/+1": 1.59, "+1/0": 3.18}, "HSE06": {"+3/+2": 0.72, "+2/+1": 2.53, "+1/0": 4.24}, "DD-PBE0": {"+3/+2": 2.58, "+2/+1": 4.27, "+1/0": 6.09}}, "methods_agree_on": {"the_stablest_charge": true, "the_sign_from_its_crystal": true, "the_sign_from_the_free_atom": true}, "by_charge": {"0": {"mean_from_its_crystal_eV": {"r²SCAN": -1.61, "r²SCAN+rVV10": -1.69, "PBEsol": -0.9}, "mean_from_the_free_atom_eV": {"r²SCAN": -7.97, "r²SCAN+rVV10": -8.38, "PBEsol": -7.96, "HSE06": -7.31, "DD-PBE0": -7.27}, "r²SCAN_lowest_sites": {"cell 1": {"from_its_crystal_eV": -1.53, "film's_bonds_changed": {"broken": {"P–O": 3}}, "neighbours_Å": "O 1.93, O 1.94, O 1.95, O 2.00, O 2.66", "guest's_Bader_charge_e": 2.67, "cell's_moment_μB": 2.0, "guest's_Hirshfeld_moment_μB": 0.09, "highest_filled_level": {"over_the_film's_valence_edge_eV": 2.63, "share_on_the_guest": 0.01}, "lowest_empty_level": {"over_the_film's_valence_edge_eV": 4.52, "share_on_the_guest": 0.09}, "atoms_within_3.6_Å_of_the_guest_xyz": "O -1.92 0.08 0.14; O 0.73 0.28 -1.78; O 0.23 1.74 0.84; O 0.93 -1.45 1.02; O -0.59 -2.34 -1.11; P 0.50 -1.20 2.58; Si 1.42 2.29 1.75; O 2.68 1.29 1.45; Si -3.05 0.59 1.16; Si 0.37 -0.06 -3.30; B -0.94 -2.38 -2.48"}, "cell 2": {"from_its_crystal_eV": -1.69, "film's_bonds_changed": {"broken": {"P–O": 3}}, "neighbours_Å": "O 1.92, O 1.97, O 1.98, O 2.01, O 2.32", "guest's_Bader_charge_e": 2.72, "cell's_moment_μB": 2.0, "guest's_Hirshfeld_moment_μB": 0.07, "highest_filled_level": {"over_the_film's_valence_edge_eV": 2.76, "share_on_the_guest": 0.02}, "lowest_empty_level": {"over_the_film's_valence_edge_eV": 4.78, "share_on_the_guest": 0.05}, "atoms_within_3.6_Å_of_the_guest_xyz": "O 1.53 -0.80 -0.84; O -1.32 0.65 -1.31; O 1.08 1.63 0.28; O -0.27 -0.43 1.94; O -0.77 -2.16 -0.34; P 1.13 -0.72 2.69; Si -2.40 -0.11 -2.21; Si 2.63 1.97 0.47; Si 2.15 -2.00 -1.65; P -0.32 -3.38 -1.06"}}}, "+1": {"mean_from_its_crystal_eV": {"r²SCAN": -1.95, "r²SCAN+rVV10": -2.1, "PBEsol": -1.45}, "mean_from_the_free_atom_eV": {"r²SCAN": -8.31, "r²SCAN+rVV10": -8.78, "PBEsol": -8.51, "HSE06": -8.04, "DD-PBE0": -8.41}, "r²SCAN_lowest_sites": {"cell 1": {"from_its_crystal_eV": -1.88, "charge_correction_in_that_eV": 0.44, "film's_bonds_changed": {"broken": {"P–O": 3}, "made": {"P–O": 1}}, "neighbours_Å": "O 1.91, O 1.94, O 1.95, O 2.04, O 2.63", "guest's_Bader_charge_e": 2.71, "cell's_moment_μB": 1.0, "guest's_Hirshfeld_moment_μB": 0.03, "highest_filled_level": {"over_the_film's_valence_edge_eV": 1.71, "share_on_the_guest": 0.02}, "lowest_empty_level": {"over_the_film's_valence_edge_eV": 3.78, "share_on_the_guest": 0.05}, "atoms_within_3.6_Å_of_the_guest_xyz": "O -1.90 0.18 0.03; O 0.16 1.72 0.89; O 0.74 0.32 -1.78; O 0.70 -1.34 1.37; O -0.60 -2.23 -1.27; Si 1.40 2.39 1.63; O 2.64 1.42 1.26; Si -3.12 0.75 0.92; Si 0.36 0.12 -3.33; P 0.66 -1.84 2.88; B -0.96 -2.22 -2.64"}, "cell 2": {"from_its_crystal_eV": -2.02, "charge_correction_in_that_eV": 0.44, "film's_bonds_changed": {"broken": {"Si–O": 1, "P–O": 3}, "made": {"Si–O": 1, "P–O": 1}}, "neighbours_Å": "O 1.94, O 1.98, O 2.01, O 2.01, O 2.18, O 2.67", "guest's_Bader_charge_e": 2.78, "cell's_moment_μB": 1.0, "guest's_Hirshfeld_moment_μB": 0.01, "atoms_within_3.6_Å_of_the_guest_xyz": "O 0.88 1.18 1.25; O 0.56 -1.61 1.02; O -1.83 0.45 0.68; O 1.12 -0.71 -1.51; O -0.67 1.18 -1.71; O -2.02 -1.55 -0.79; Si -2.96 -0.45 0.02; Si 2.21 1.53 2.05; Si 1.43 -2.70 1.75; P -0.31 2.12 -2.80; Si 2.32 -1.27 -2.37; O 1.41 3.26 -0.42"}}}, "+2": {"mean_from_its_crystal_eV": {"r²SCAN": -0.6, "r²SCAN+rVV10": -0.81, "PBEsol": -0.41}, "mean_from_the_free_atom_eV": {"r²SCAN": -6.96, "r²SCAN+rVV10": -7.5, "PBEsol": -7.47, "HSE06": -7.08, "DD-PBE0": -7.73}, "r²SCAN_lowest_sites": {"cell 1": {"from_its_crystal_eV": -0.42, "charge_correction_in_that_eV": 1.75, "film's_bonds_changed": {"broken": {"P–O": 1}}, "neighbours_Å": "O 1.90, O 1.98, O 2.15, O 2.22, O 2.31, O 2.45", "guest's_Bader_charge_e": 2.73, "cell's_moment_μB": 0, "lowest_empty_level": {"over_the_film's_valence_edge_eV": 3.11, "share_on_the_guest": 0.63}, "atoms_within_3.6_Å_of_the_guest_xyz": "O 1.50 -0.27 1.13; O -0.62 -1.87 0.17; O -0.67 2.02 0.35; O -1.18 -0.22 1.86; O -0.02 0.61 -2.23; O 1.65 -0.77 -1.63; B 1.36 0.30 -2.45; O 2.26 1.79 -0.10; P -1.29 -2.03 1.63; B -2.37 0.49 1.67; Si 2.55 0.94 1.29; O -2.97 0.19 0.47; O -0.06 -2.38 2.57; Si -1.13 0.10 -3.40"}, "cell 2": {"from_its_crystal_eV": -0.77, "charge_correction_in_that_eV": 1.72, "film's_bonds_changed": {"broken": {"Si–O": 1, "P–O": 2}, "made": {"Si–O": 1, "P–O": 1}}, "neighbours_Å": "O 1.91, O 1.98, O 1.99, O 2.08, O 2.28, O 2.61", "guest's_Bader_charge_e": 2.76, "cell's_moment_μB": 0, "atoms_within_3.6_Å_of_the_guest_xyz": "O 0.90 1.13 1.25; O -1.80 0.40 0.71; O 1.13 -1.24 -1.06; O -0.32 1.04 -1.77; O 0.41 -1.60 1.57; O -1.93 -1.60 -0.75; Si -2.92 -0.51 0.03; Si 2.21 1.50 2.09; Si 2.22 -1.36 -2.23; P -0.26 2.17 -2.75; O 1.44 3.27 -0.41"}}}, "+3": {"mean_from_its_crystal_eV": {"r²SCAN": 2.43, "r²SCAN+rVV10": 2.15, "PBEsol": 2.64}, "mean_from_the_free_atom_eV": {"r²SCAN": -3.93, "r²SCAN+rVV10": -4.54, "PBEsol": -4.42, "HSE06": -4.29, "DD-PBE0": -5.35}, "r²SCAN_lowest_sites": {"cell 1": {"from_its_crystal_eV": 2.02, "charge_correction_in_that_eV": 3.54, "film's_bonds_changed": {"broken": {"Si–O": 2}, "made": {"Si–O": 1}}, "neighbours_Å": "O 1.89, O 2.03, O 2.11, O 2.13, O 2.25, O 2.35", "guest's_Bader_charge_e": 2.79, "cell's_moment_μB": 1.0, "guest's_Hirshfeld_moment_μB": 0.01, "highest_filled_level": {"over_the_film's_valence_edge_eV": -1.43, "share_on_the_guest": 0.01}, "lowest_empty_level": {"over_the_film's_valence_edge_eV": 1.31, "share_on_the_guest": 0.03}, "atoms_within_3.6_Å_of_the_guest_xyz": "O -0.88 -1.32 -1.03; O -1.29 1.55 -0.19; O 1.10 0.57 -1.70; O -0.36 -1.17 1.75; O 1.86 -1.25 0.20; O 1.68 1.08 1.23; Si 2.67 -0.27 1.30; Si -2.50 -1.43 -1.06; O -3.00 -1.22 0.48; P 2.12 0.10 -2.72; P -1.92 2.70 -0.99; P -0.58 -2.59 2.23; Si 2.52 -2.29 -0.99; O -2.99 -0.16 -1.95"}, "cell 2": {"from_its_crystal_eV": 2.84, "charge_correction_in_that_eV": 3.65, "film's_bonds_changed": {"broken": {"Si–O": 3}, "made": {"Si–O": 2}}, "neighbours_Å": "O 1.89, O 1.93, O 2.01, O 2.02, O 2.56", "guest's_Bader_charge_e": 2.74, "cell's_moment_μB": 1.0, "atoms_within_3.6_Å_of_the_guest_xyz": "O 0.12 -1.88 0.07; O -1.85 0.52 0.17; O 1.09 0.35 1.65; O 1.22 0.70 -1.46; O -1.44 -0.39 -2.08; Si -2.73 -0.06 -1.07; P 1.42 2.18 -1.74; O 0.90 2.97 -0.52; Si -0.01 -3.37 -0.51; P 1.76 -0.02 2.97"}}}}, "doubts": ["Some of these results are doubtful; see the notes after them."], "notes_on_the_results": {"doubts": ["At charge +1 in cell 2, in r²SCAN, r²SCAN+rVV10, PBEsol, HSE06 and DD-PBE0, much of the spin lies in the film, away from the guest.", "At charge +3 in cell 2, in PBEsol, a hole lies in the film, or in a new bond between its anions.", "At charge +3 in cell 2, in r²SCAN, r²SCAN+rVV10, HSE06 and DD-PBE0, much of the spin lies in the film, away from the guest."]}, "run_times": ["the guest's starting places, by geometry alone, 2 runs: 11 to 16 s each on 4 vCPUs (AMD EPYC 9755).", "relaxations with a learned potential, and not DFT, 16 runs (114 atoms): 4 to 20 s each on one shared H100.", "relaxations at each charge, in r²SCAN at the searches' cutoff, in our DFT code, 2 runs (114 atoms): 160 to 232 s each on one H100.", "single points in r²SCAN, then r²SCAN+rVV10, then PBEsol, with the search for lower states, in our DFT code, 10 runs (113 to 114 atoms): 68 to 755 s each on 8 vCPUs (AMD EPYC, AMD EPYC 9755, Intel Xeon).", "single points in HSE06, then DD-PBE0, with the search for lower states, in our DFT code, 2 runs (113 atoms): 15 to 17 s each on one H200.", "relaxations of the film with the guest taken out, in r²SCAN at the searches' cutoff, in our DFT code, 2 runs (113 atoms): 784 to 1,843 s each on 4 vCPUs (AMD EPYC 9755).", "single points in r²SCAN, with the search for lower states, in our DFT code, 2 runs (113 atoms): 128 to 231 s each on 8 vCPUs (AMD EPYC 9755).", "single points in HSE06, then DD-PBE0, with the search for lower states, in our DFT code, 8 runs (114 atoms): 25 to 65 s each on one H100.", "relaxations at each charge, in r²SCAN at the searches' cutoff, in our DFT code (114 atoms): 1,547 s on 4 vCPUs (AMD EPYC 9755).", "the free atom in r²SCAN, in our DFT code (1 atoms): 132 s on 8 vCPUs (AMD EPYC).", "the free atom in r²SCAN+rVV10, in our DFT code (1 atoms): 177 s on 8 vCPUs (AMD EPYC).", "the free atom in PBEsol, in our DFT code (1 atoms): 54 s on 8 vCPUs (AMD EPYC).", "the free atom in HSE06, in our DFT code (1 atoms): 108 s on 8 vCPUs (AMD EPYC).", "the free atom in DD-PBE0, in our DFT code (1 atoms): 208 s on 8 vCPUs (AMD EPYC 9755).", "the guest's own crystal, relaxed in r²SCAN, in our DFT code (2 atoms): 23 s on 8 vCPUs (AMD EPYC).", "the guest's own crystal, relaxed in r²SCAN+rVV10, in our DFT code (2 atoms): 26 s on 8 vCPUs (AMD EPYC).", "the guest's own crystal, relaxed in PBEsol, in our DFT code (2 atoms): 13 s on 8 vCPUs (AMD EPYC)."]}